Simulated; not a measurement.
{"material": "amorphous SiO₂/largely crystalline HfO₂ with an oxide layer of 50% Ce and 50% In", "family": "dipole layers between amorphous silica and largely crystalline hafnia", "design": {"dopant": "Ce", "codopant": "In", "share": 50}, "added_cations_1e14_per_cm2": {"Ce": 3.63, "In": 3.63}, "method": "Learned potentials made this structure. NEP89 quenched the two films, and PET-MAD relaxed them, and then, with every mass set to 25 u, melted the middle of the stack at 5000 K, held it at 3200 K for 4.5 ps, cooled it to 1400 K in 9 ps and then to 100 K, and relaxed it. r²SCAN at 500 eV (PAW, Γ point, dipole correction) then relaxed it for up to 12 steps, towards 0.12 eV/Å. Atoms tagged 0 stayed where the potentials put them, and those tagged 2 moved as one body. The undoped stacks' and crystalline oxides' values were calculated beforehand in the DFT code, with the same PAW files. A threshold shift is the vacuum step of a blank, which is the same stack with a layer of HfO₂, less this stack's.", "check_against_measurements": "This method missed its check: for six elements, differences between mean shifts were 0.32 V off, where 0.25 was allowed and predicting no change gives 0.44. That supports a large change's direction, and not its size. The other quantities are unchecked. No measured shift was compared for Ce. No measured shift was compared for In.", "limits": "There is no silicon channel, gate metal or fixed charge, and the layer was put at the interface by hand. The potentials have no explicit long-range electrostatics. PET-MAD's energies favour large dipoles more than r²SCAN's do, so it probably exaggerates differences between layers. The slab's free faces can set its gap. The melt's height is fixed by an assumed volume for each oxide, which the added thickness mostly repeats.", "note": "This is one small glass. Its step scatters from glass to glass by 0.6 to 1.2 V, depending on the layer, so only the mean of many is a prediction. A state's shares are as the DFT code divides it among the atoms, and another division would give other shares.", "zero_of_the_shifts": "The blank only adds HfO₂ to HfO₂, which should shift nothing, yet its vacuum step lies 0.26 ± 0.05 V from that of the stack with no layer, for an unknown cause. So the zero of these shifts is unsure by about that much, and those from the blank were mostly more negative than the measured ones.", "threshold_shift_of_all_cells_V": {"mean": -0.339, "standard_error": 0.061, "cells": 121, "mean_from_the_stack_with_no_layer": -0.083}, "r2SCAN": {"vacuum_step_hafnia_less_silica_eV": -0.541, "slab_gap_eV": 1.689, "highest_filled_state_shares": {"O": 0.95, "Si": 0.0, "Hf": 0.04, "In": 0.0, "Ce": 0.0}, "lowest_empty_state_shares": {"O": 0.04, "Si": 0.0, "Hf": 0.0, "In": 0.0, "Ce": 0.96}, "threshold_shift_V": -0.41, "largest_force_left_eV_per_angstrom": 0.281, "dopants": {"Ce": {"effective_coordination_number": 5.12, "oxygen_bond_angstrom": 2.195, "share_of_its_oxygens_on_Si": 0.24, "share_of_its_oxygens_on_Hf": 0.53}, "In": {"effective_coordination_number": 4.93, "oxygen_bond_angstrom": 2.144, "share_of_its_oxygens_on_Si": 0.11, "share_of_its_oxygens_on_Hf": 0.84}}, "Si_O_Si_bridges": 45, "oxygens_on_one_Si": 6, "O_O_bonds": 0}, "structure_from_the_learned_potentials": {"cell_angstrom": [10.5, 10.5, 29.0], "elements": "O O O O Si O O Si O O O Si O O Si O O Si O O O O O O O O O O Si O Si O Si O O Si O Si O O O O Si O Si O O Si O O Si Si Si O O Si O O O O O Si Si O Si Si O Si Si Si O O O O O O O O O O Hf Hf Hf Hf Hf O Hf O O Hf Hf O O O O O O O O Hf O O O Hf Hf O Hf O O Hf Hf O Hf O O Hf O O O O O O Hf O O Hf Hf Hf O O Hf Hf Hf O Hf O O O O O O O O O O In O O O O In Ce O O Ce O In O In O O O Ce O Ce O", "tags": "0100001010110000100011001011011001110111011010101010100011111110001101102121212122212111221212222211221212211112222121111221121121112222111112211111111111111111111111", "positions_angstrom": [[1.927, 1.31, 7.565], [8.96, 5.032, 11.461], [3.949, 4.829, 5.794], [0.362, 1.265, 5.444], [1.901, 1.433, 5.932], [4.692, 8.739, 5.31], [3.848, 6.099, 14.276], [2.369, 4.428, 5.924], [1.306, 0.457, 17.918], [0.579, 6.617, 7.368], [1.907, 7.989, 13.907], [4.566, 5.292, 13.075], [9.398, 4.539, 7.145], [5.057, 4.369, 7.995], [8.849, 8.543, 5.99], [2.846, 0.21, 5.418], [0.591, 9.098, 12.074], [0.757, 1.27, 8.682], [10.086, 7.746, 5.268], [2.122, 8.178, 5.789], [9.648, 9.028, 9.979], [3.719, 1.728, 14.38], [7.41, 8.107, 5.357], [7.438, 3.297, 8.37], [5.295, 2.585, 9.802], [5.612, 6.641, 6.604], [4.649, 7.887, 9.445], [2.768, 8.053, 11.328], [5.364, 5.053, 6.564], [0.52, 3.737, 11.877], [3.668, 2.218, 12.854], [6.166, 9.104, 7.428], [8.04, 3.655, 6.893], [2.243, 1.825, 12.106], [0.269, 5.12, 9.521], [8.543, 8.189, 9.146], [9.86, 1.13, 7.877], [0.174, 9.962, 10.783], [4.716, 1.325, 11.967], [0.887, 2.477, 9.732], [2.357, 2.89, 5.37], [7.216, 8.787, 9.91], [7.769, 5.812, 10.698], [6.804, 4.389, 6.083], [0.917, 2.269, 11.35], [1.598, 4.3, 7.38], [5.323, 8.649, 11.809], [5.981, 8.136, 6.12], [7.072, 1.013, 11.025], [1.528, 5.65, 5.169], [5.532, 1.178, 10.566], [9.491, 1.085, 6.29], [6.079, 3.781, 9.111], [8.904, 10.156, 5.838], [3.611, 9.394, 7.616], [0.962, 7.053, 5.85], [5.973, 2.718, 19.98], [0.771, 6.397, 11.869], [8.474, 6.595, 9.452], [1.146, 10.467, 9.604], [6.578, 4.868, 10.199], [6.91, 8.486, 11.51], [4.295, 7.629, 11.025], [8.875, 8.168, 7.564], [4.966, 9.235, 8.507], [0.256, 5.11, 7.883], [4.444, 6.136, 11.641], [0.057, 5.119, 11.139], [3.306, 9.262, 6.016], [1.541, 7.769, 12.337], [5.083, 0.02, 9.507], [8.444, 2.309, 6.07], [2.538, 6.554, 23.769], [5.953, 7.932, 19.374], [2.534, 1.304, 23.772], [7.737, 5.529, 18.093], [6.036, 8.994, 23.827], [4.252, 0.004, 18.147], [4.283, 1.344, 21.817], [3.984, 7.872, 17.69], [9.537, 5.182, 22.297], [4.286, 2.597, 23.402], [0.787, 7.846, 23.399], [9.485, 4.4, 18.23], [7.785, 7.847, 23.399], [7.122, 0.262, 18.127], [0.774, 6.834, 19.641], [9.543, 0.44, 20.027], [7.785, 1.346, 21.817], [0.786, 2.596, 23.4], [0.983, 1.373, 19.721], [2.537, 8.994, 23.831], [8.097, 0.105, 14.769], [0.788, 4.068, 22.011], [0.782, 1.345, 21.815], [2.537, 3.745, 23.829], [9.535, 6.551, 23.769], [7.784, 6.596, 21.814], [2.334, 2.734, 16.719], [2.562, 9.285, 18.393], [6.034, 6.553, 23.769], [9.536, 3.742, 23.822], [9.441, 7.94, 19.71], [2.539, 10.432, 22.302], [5.891, 9.129, 17.667], [6.036, 1.304, 23.772], [6.036, 5.183, 22.298], [9.925, 8.812, 15.782], [2.497, 5.428, 20.141], [7.729, 6.884, 19.6], [4.402, 1.444, 19.667], [7.786, 9.319, 22.011], [6.036, 10.433, 22.302], [9.537, 8.991, 23.823], [6.037, 3.744, 23.826], [6.069, 4.066, 18.415], [4.284, 6.594, 21.812], [9.517, 5.383, 20.111], [7.809, 8.323, 17.541], [2.681, 2.564, 19.752], [6.056, 5.463, 20.126], [4.286, 4.067, 22.012], [4.286, 7.845, 23.399], [7.798, 9.235, 12.616], [9.579, 3.56, 16.297], [7.787, 2.597, 23.4], [7.607, 1.333, 19.753], [0.412, 2.007, 16.518], [4.286, 9.317, 22.013], [2.608, 7.896, 19.886], [3.852, 1.257, 16.317], [4.244, 6.649, 19.594], [9.538, 10.432, 22.3], [0.79, 9.319, 22.013], [2.537, 5.182, 22.299], [7.786, 4.069, 22.01], [5.979, 0.167, 20.284], [7.998, 2.92, 18.543], [6.596, 3.794, 16.374], [7.805, 2.577, 14.054], [4.783, 2.446, 17.79], [9.537, 1.3, 23.772], [0.785, 6.593, 21.815], [2.886, 9.67, 16.025], [4.314, 5.148, 18.2], [3.821, 7.758, 15.438], [3.883, 3.827, 12.758], [2.554, 0.041, 20.158], [8.653, 6.466, 14.647], [0.753, 5.482, 18.089], [2.439, 4.116, 18.359], [7.456, 1.614, 16.339], [10.304, 0.968, 11.522], [0.628, 1.092, 14.798], [8.002, 8.394, 15.077], [0.861, 8.271, 18.101], [9.594, 9.393, 18.009], [9.38, 0.802, 17.103], [1.078, 9.631, 14.917], [7.233, 6.913, 11.722], [5.829, 8.272, 15.78], [6.116, 5.038, 13.466], [8.193, 0.944, 12.84], [0.272, 2.882, 18.636], [7.732, 4.644, 14.758], [5.673, 0.495, 15.998]]}, "structure_after_r2SCAN": {"cell_angstrom": [10.5, 10.5, 29.0], "elements": "O O O O Si O O Si O O O Si O O Si O O Si O O O O O O O O O O Si O Si O Si O O Si O Si O O O O Si O Si O O Si O O Si Si Si O O Si O O O O O Si Si O Si Si O Si Si Si O O O O O O O O O O Hf Hf Hf Hf Hf O Hf O O Hf Hf O O O O O O O O Hf O O O Hf Hf O Hf O O Hf Hf O Hf O O Hf O O O O O O Hf O O Hf Hf Hf O O Hf Hf Hf O Hf O O O O O O O O O O In O O O O In Ce O O Ce O In O In O O O Ce O Ce O", "tags": "0100001010110000100011001011011001110111011010101010100011111110001101102121212122212111221212222211221212211112222121111221121121112222111112211111111111111111111111", "positions_angstrom": [[1.927, 1.31, 7.565], [8.881, 4.977, 11.41], [3.949, 4.829, 5.794], [0.362, 1.265, 5.444], [1.901, 1.433, 5.932], [4.692, 8.739, 5.31], [3.237, 5.946, 13.821], [2.369, 4.428, 5.924], [0.391, 0.274, 17.621], [0.579, 6.617, 7.368], [1.47, 7.882, 13.887], [4.175, 5.189, 12.759], [9.398, 4.539, 7.145], [5.057, 4.369, 7.995], [8.849, 8.543, 5.99], [2.846, 0.21, 5.418], [0.489, 9.124, 12.033], [0.757, 1.27, 8.682], [10.086, 7.746, 5.268], [2.122, 8.178, 5.789], [9.607, 8.956, 9.936], [3.404, 1.791, 14.232], [7.41, 8.107, 5.357], [7.438, 3.297, 8.37], [5.274, 2.534, 9.771], [5.612, 6.641, 6.604], [4.572, 7.896, 9.406], [2.702, 8.108, 11.405], [5.364, 5.053, 6.564], [0.422, 3.699, 11.869], [3.43, 2.127, 12.67], [6.166, 9.104, 7.428], [8.04, 3.655, 6.893], [2.0, 1.632, 12.027], [0.227, 5.088, 9.501], [8.49, 8.135, 9.117], [9.86, 1.13, 7.877], [0.073, 9.958, 10.713], [4.498, 1.211, 11.864], [0.823, 2.499, 9.697], [2.357, 2.89, 5.37], [7.147, 8.736, 9.839], [7.692, 5.76, 10.659], [6.804, 4.389, 6.083], [0.733, 2.229, 11.293], [1.598, 4.3, 7.38], [5.274, 8.557, 11.784], [5.981, 8.136, 6.12], [6.978, 0.964, 11.102], [1.528, 5.65, 5.169], [5.475, 1.144, 10.572], [9.491, 1.085, 6.29], [6.054, 3.736, 9.099], [8.904, 10.156, 5.838], [3.611, 9.394, 7.616], [0.962, 7.053, 5.85], [5.168, 2.568, 19.687], [0.651, 6.394, 11.752], [8.392, 6.541, 9.406], [1.108, 10.446, 9.582], [6.503, 4.806, 10.211], [6.858, 8.429, 11.43], [4.188, 7.617, 10.962], [8.875, 8.168, 7.564], [4.966, 9.235, 8.507], [0.256, 5.11, 7.883], [4.223, 6.054, 11.345], [-0.029, 5.071, 11.1], [3.306, 9.262, 6.016], [1.39, 7.743, 12.268], [5.074, -0.002, 9.492], [8.444, 2.309, 6.07], [1.716, 6.372, 23.451], [5.142, 7.746, 19.031], [1.712, 1.123, 23.454], [6.952, 5.39, 17.774], [5.214, 8.813, 23.51], [3.445, -0.164, 17.924], [3.461, 1.163, 21.5], [3.152, 7.724, 17.316], [8.715, 5.001, 21.98], [3.464, 2.416, 23.084], [-0.034, 7.665, 23.081], [8.687, 4.255, 17.981], [6.963, 7.666, 23.081], [6.342, 0.094, 17.856], [-0.027, 6.686, 19.332], [8.728, 0.265, 19.695], [6.964, 1.165, 21.499], [-0.035, 2.415, 23.082], [0.172, 1.205, 19.42], [1.715, 8.813, 23.513], [7.144, -0.086, 14.554], [-0.034, 3.887, 21.693], [-0.04, 1.164, 21.498], [1.715, 3.564, 23.511], [8.713, 6.37, 23.452], [6.962, 6.415, 21.497], [1.524, 2.505, 16.4], [1.74, 9.146, 18.07], [5.213, 6.372, 23.451], [8.715, 3.561, 23.505], [8.614, 7.762, 19.401], [1.717, 10.251, 21.985], [5.107, 8.994, 17.314], [5.214, 1.123, 23.454], [5.214, 5.002, 21.98], [9.216, 8.776, 15.473], [1.692, 5.251, 19.822], [6.908, 6.722, 19.312], [3.613, 1.279, 19.386], [6.964, 9.138, 21.694], [5.214, 10.252, 21.984], [8.715, 8.81, 23.505], [5.215, 3.563, 23.508], [5.293, 3.907, 18.115], [3.462, 6.413, 21.494], [8.708, 5.203, 19.815], [7.044, 8.231, 17.181], [1.884, 2.38, 19.372], [5.248, 5.29, 19.806], [3.464, 3.886, 21.694], [3.464, 7.664, 23.082], [7.848, 9.137, 12.463], [8.889, 3.49, 16.023], [6.965, 2.416, 23.082], [6.802, 1.18, 19.452], [-0.426, 1.866, 16.232], [3.464, 9.136, 21.695], [1.825, 7.723, 19.54], [3.094, 1.096, 16.065], [3.445, 6.472, 19.28], [8.716, 10.251, 21.982], [-0.032, 9.138, 21.695], [1.715, 5.001, 21.981], [6.964, 3.888, 21.692], [5.176, 0.006, 19.98], [7.209, 2.777, 18.265], [5.862, 3.62, 16.092], [7.282, 2.423, 13.927], [4.077, 2.255, 17.47], [8.715, 1.119, 23.454], [-0.037, 6.412, 21.497], [2.1, 9.719, 15.803], [3.514, 4.972, 17.872], [3.15, 7.469, 15.198], [3.6, 3.706, 12.369], [1.702, -0.133, 19.848], [8.125, 6.316, 14.644], [-0.044, 5.33, 17.793], [1.628, 3.96, 18.03], [6.535, 1.431, 16.053], [10.097, 0.953, 11.346], [-0.348, 0.962, 14.382], [7.296, 8.214, 14.811], [0.034, 8.12, 17.815], [8.791, 9.308, 17.724], [8.525, 0.714, 16.749], [0.39, 9.536, 14.669], [7.146, 6.856, 11.678], [5.12, 7.994, 15.48], [5.688, 5.058, 13.283], [8.143, 0.84, 12.927], [-0.532, 2.712, 18.316], [7.204, 4.498, 14.627], [4.844, 0.103, 15.823]]}, "run_times": ["melt and quench of 2 cells with the learned potential PET-MAD, 64 runs (166 atoms): 2,064 to 6,425 s each on 4 vCPUs (AMD EPYC, Intel Xeon).", "r²SCAN relaxation, 127 runs (166 atoms): 439 to 4,465 s each on 16 vCPUs (AMD EPYC, Intel Xeon).", "HSE06 single point, 4 runs (166 atoms): 802 to 1,595 s each on 16 vCPUs (AMD EPYC, Intel Xeon).", "r²SCAN relaxation, with no result as it passed its time limit: 21,604 s on 16 vCPUs (AMD EPYC)."]}